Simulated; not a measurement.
{"formula": "Na5LiBr6", "space_group": "C2/m", "property": "electric field gradients and quadrupole couplings", "method": {"name": "r²SCAN+rVV10", "program": "dft", "known_error": "In our tests on 74 crystals, 83 quadrupole couplings of various elements lay typically 10% from the measured ones, and within 25% four times in five, though small ones can be far off."}, "notes": ["The gradients are for atoms at rest. Vzz is the tensor's principal value of largest size. A coupling is the size of eQVzz/h, for the isotope's tabulated quadrupole moment Q (Stone, IAEA, INDC(NDS)-0833, 2021). A site's number counts its element's sites in the structure's order.", "The remaining notes are on the crystal's structure and ground state.", "The gap of a halide in r²SCAN+rVV10 is typically 25 to 35% too narrow, by our tests."], "structure": {"cell": {"a": 7.138, "b": 12.368, "c": 7.134, "beta": 109.47}, "sites": [["Na", "2a", 0, 0, 0], ["Na", "4g", 0, 0.3315, 0], ["Na", "4h", 0, 0.1664, 0.5], ["Li", "2d", 0, 0.5, 0.5], ["Br", "4i", 0.2593, 0, 0.7415], ["Br", "8j", 0.2429, 0.3385, 0.7444]], "relaxed_in": "r²SCAN+rVV10", "starting_structure": "a calculated one from the Alexandria database"}, "values": {"sites": {"Na1": {"Vzz_1e21_V_per_m2": 0.32, "asymmetry": 0.54, "isotope": "23Na", "quadrupole_coupling_size_MHz": 0.812, "highest_NQR_line_MHz": 0.425}, "Na2": {"Vzz_1e21_V_per_m2": -0.163, "asymmetry": 0.19, "isotope": "23Na", "quadrupole_coupling_size_MHz": 0.41, "highest_NQR_line_MHz": 0.206}, "Na3": {"Vzz_1e21_V_per_m2": 0.088, "asymmetry": 0.17, "isotope": "23Na", "quadrupole_coupling_size_MHz": 0.221, "highest_NQR_line_MHz": 0.111}, "Li": {"Vzz_1e21_V_per_m2": -0.01, "asymmetry": 0.24, "isotope": "7Li", "quadrupole_coupling_size_MHz": 0.01, "highest_NQR_line_MHz": 0.005}, "Br1": {"Vzz_1e21_V_per_m2": 1.81, "asymmetry": 0.68, "Vzz_axis": "along its bonds to Li and Na", "isotope": "79Br", "quadrupole_coupling_size_MHz": 13.5, "highest_NQR_line_MHz": 7.28}, "Br2": {"Vzz_1e21_V_per_m2": 1.64, "asymmetry": 0.38, "Vzz_axis": "along its bonds to Li and Na", "isotope": "79Br", "quadrupole_coupling_size_MHz": 12.2, "highest_NQR_line_MHz": 6.25}}}, "ground_state": {"method": "r²SCAN+rVV10", "program": "dft", "energy_above_hull_meV_per_atom": 7, "magnetic_order": "none"}, "notes_on_the_results": {"notes": ["By Löwdin's projections, Br1's p orbital along the axis of Vzz holds 1.91 electrons, and the two across it 1.92 each on average; Br2's p orbital along the axis of Vzz holds 1.91 electrons, and the two across it 1.92 each on average. These counts move charge from anions to cations, so they compare only between sites with like neighbours, and to about 0.03 electron. In our tests an imbalance of under 0.2 electron followed the gradient poorly."]}, "run_times": {"this_property": ["r²SCAN+rVV10 single point with electric field gradients (12 atoms, 135 k-points): 6 s on 16 vCPUs (Intel Xeon).", "r²SCAN+rVV10 single point (12 atoms, 135 k-points): 13 s on 16 vCPUs (Intel Xeon).", "Together these used 5.1 vCPU-minutes."]}}